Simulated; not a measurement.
{"material": "amorphous Si₆₂Al₂₀La₁₈ oxide", "family": "silicate glasses and oxynitrides", "design": {"base": "Si", "second": "Al", "second_percent": 20, "third": "La", "third_percent": 18, "fourth": null, "fourth_percent": 0, "nitrogen": 0}, "nominal_atomic_percent": {"Al": 7.12, "La": 6.41, "O": 64.41, "Si": 22.06}, "method": "One cell of this glass, which learned potentials quenched from the melt and DFT then relaxed. One cell's values scatter about the glass's. Springs kept the hot anions from pairing. So fast a quench leaves more disorder than a real glass has, and the composition may really crystallise or unmix. VASP then calculated the cells in r²SCAN+rVV10 at one k-point, without spin. A cell counts as relaxed if no force is over 0.15 eV/Å. A learned potential proposes how the ions follow a strain or a field, and directions in which it slides are pinned. That can leave one cell's modulus a fifth too high. The moduli are Voigt's averages, an upper bound. Neighbours are counted within 1.32 times the cation's usual distance to its three nearest anions, and their means are over the cations. The mean bond length averages each kind of bond's median. The formation energy is from the elements' crystals and molecules, whose runs had their own cutoff and k-meshes, with no correction. The electrons' responses are plain r²SCAN's. The spectrum is of independent electrons on a finer mesh, with the empty bands raised by HSE06's shift. Tauc's line is fitted where α is 30,000 to 200,000 per cm, and no gap is given where it ends well below the cells' lowest transitions. The index is at 633 nm, from ε∞ in a finite field, with that spectrum's dispersion.", "check_against_measurements": {"summary": "Against measurements on dense films and bulk glasses of oxides and oxynitrides, this method's mean error, and its root-mean-square error in a change, were: density 1% low and 5% (45 cases); Young's modulus 18% low and 21% (29 cases); index 1% high and 3% (34 cases); dielectric constant κ 3% low and 37% (76 cases); Tauc gap 13% low and 23% (31 cases, and 1 with no value). Over amorphous materials of all sorts, they were 1% high and 2% for 50 bond lengths, and 1% high and 13% for 53 coordination numbers. No formation energy or thermal conductivity was compared.", "properties": {"density": {"bar": "met", "least_change_taken_as_resolved": "12%"}, "Young's modulus": {"bar": "missed, with an error in a change of 21% (23% among films), against a bar of 11% and 64% for predicting no change", "least_change_taken_as_resolved": "26%"}, "refractive index": {"bar": "missed, with an error in a change of 4.1% among films, against a bar of 3.5% and 19% for predicting no change", "least_change_taken_as_resolved": "7%"}, "dielectric constant κ": {"bar": "missed, with an error in a change of 37% (45% among films), against a bar of 15% and 90% for predicting no change", "least_change_taken_as_resolved": "45%"}, "Tauc gap": {"bar": "missed, with an error in a change of 23%, against a bar of 9% and 39% for predicting no change", "least_change_taken_as_resolved": "26%"}, "mean bond length": {"bar": "missed, with an error in a change of 2.7% among films, against a bar of 2% and 22% for predicting no change", "least_change_taken_as_resolved": "4%"}, "mean coordination number": {"bar": "missed, with an error in a change of 13% (15% among films), against a bar of 10% and 69% for predicting no change", "least_change_taken_as_resolved": "17%"}}}, "atoms_in_the_cell": {"Al": 7, "La": 7, "O": 67, "Si": 23}, "density_g_per_cm3": 3.325, "youngs_modulus_gpa": 80.045, "mean_coordination": 4.676, "mean_bond_length_angstrom": 1.941, "formation_energy_ev_per_atom": -3.164, "static_dielectric_constant": 8.835, "refractive_index": 1.634, "tauc_gap_ev": 6.197, "bulk_modulus_gpa": 60.155, "shear_modulus_gpa": 31.311, "electronic_dielectric_constant": 2.635, "hse06_gap_between_levels_at_gamma_ev": 5.427, "failures": [], "structure_from_the_learned_potential": {"cubic_cell_side_angstrom": 11.314, "positions_angstrom": {"Al": [[9.172, 4.042, 0.196], [7.103, 4.883, 7.426], [10.627, 9.505, 2.737], [4.18, 0.533, 4.53], [2.417, 4.748, 6.892], [2.373, 4.889, 3.236], [9.821, 6.723, 7.206]], "La": [[4.365, 2.331, 1.915], [0.966, 6.641, 9.493], [6.553, 2.218, 9.531], [5.679, 5.868, 4.795], [10.593, 1.438, 2.635], [6.073, 10.075, 11.219], [7.306, 1.989, 4.95]], "O": [[9.542, 9.67, 10.199], [4.115, 8.291, 0.347], [8.91, 6.835, 2.79], [9.952, 4.424, 10.001], [7.661, 8.339, 8.919], [10.459, 0.718, 9.675], [3.208, 9.756, 7.475], [1.25, 4.871, 0.094], [10.125, 7.402, 9.104], [1.481, 3.593, 6.046], [0.678, 10.538, 2.822], [3.312, 4.714, 1.729], [7.084, 11.184, 4.311], [7.783, 8.647, 4.208], [1.612, 11.166, 8.933], [6.256, 6.546, 7.218], [5.22, 1.789, 3.837], [1.511, 7.521, 0.311], [6.943, 4.396, 5.743], [1.509, 1.299, 1.572], [3.331, 0.084, 2.994], [5.706, 3.682, 0.404], [8.361, 3.421, 8.08], [11.273, 10.452, 5.674], [3.543, 5.908, 10.628], [5.71, 9.077, 7.459], [10.739, 5.199, 7.643], [2.405, 8.901, 9.771], [10.479, 8.425, 4.224], [4.083, 4.295, 6.362], [6.338, 1.009, 0.651], [7.716, 0.142, 9.684], [5.791, 6.345, 0.687], [9.27, 10.528, 3.029], [1.603, 8.417, 5.044], [8.983, 6.708, 5.575], [0.753, 5.195, 2.738], [3.145, 3.292, 10.781], [2.141, 6.466, 6.774], [10.965, 8.025, 6.806], [6.924, 9.802, 1.941], [5.384, 7.488, 9.587], [5.752, 4.13, 8.35], [10.533, 3.555, 1.286], [8.23, 1.997, 2.458], [8.246, 2.583, 11.145], [8.462, 5.826, 8.105], [4.69, 10.454, 5.379], [2.22, 4.596, 8.65], [3.013, 6.132, 4.307], [11.295, 1.174, 7.261], [8.473, 7.566, 0.001], [4.246, 10.82, 9.804], [5.988, 4.763, 2.814], [9.656, 1.26, 5.064], [3.734, 2.493, 8.365], [1.159, 2.329, 9.309], [0.76, 1.496, 4.683], [2.587, 3.224, 3.717], [3.149, 1.45, 5.619], [10.398, 5.996, 0.744], [7.968, 5.006, 0.962], [5.825, 2.008, 6.921], [10.406, 8.475, 1.428], [9.051, 0.349, 0.581], [2.382, 10.115, 0.889], [4.103, 7.939, 5.726]], "Si": [[8.991, 7.577, 4.248], [4.754, 6.942, 10.966], [2.511, 8.721, 0.107], [0.471, 0.968, 8.784], [8.967, 8.198, 9.88], [9.483, 4.539, 8.487], [0.129, 4.901, 1.315], [9.453, 7.209, 1.277], [4.83, 3.195, 7.313], [0.128, 8.863, 5.558], [7.868, 1.479, 0.997], [9.196, 11.239, 10.294], [6.279, 7.782, 8.236], [2.057, 2.463, 5.068], [2.541, 3.123, 9.258], [2.968, 10.27, 8.999], [7.688, 10.101, 3.345], [2.644, 7.251, 5.455], [2.876, 4.722, 0.2], [11.009, 0.758, 5.734], [6.391, 4.894, 1.239], [2.003, 11.176, 2.084], [4.444, 9.39, 6.492]]}}, "structure_relaxed_by_dft": {"cubic_cell_side_angstrom": 11.287, "positions_angstrom": {"Al": [[9.149, 4.011, 0.179], [7.082, 4.865, 7.422], [10.599, 9.481, 2.731], [4.178, 0.545, 4.518], [2.375, 4.74, 6.882], [2.364, 4.892, 3.227], [9.81, 6.693, 7.185]], "La": [[4.348, 2.343, 1.91], [0.978, 6.628, 9.478], [6.502, 2.169, 9.486], [5.67, 5.881, 4.776], [10.558, 1.438, 2.626], [6.083, 10.01, 11.206], [7.306, 2.007, 4.943]], "O": [[9.529, 9.633, 10.185], [4.113, 8.268, 0.372], [8.89, 6.8, 2.789], [9.937, 4.386, 9.964], [7.653, 8.323, 8.894], [10.43, 0.705, 9.646], [3.223, 9.743, 7.459], [1.251, 4.858, 0.091], [10.112, 7.363, 9.091], [1.448, 3.595, 6.016], [0.672, 10.519, 2.803], [3.311, 4.733, 1.729], [7.068, 11.155, 4.345], [7.772, 8.617, 4.22], [1.611, 11.13, 8.909], [6.243, 6.527, 7.214], [5.221, 1.797, 3.829], [1.51, 7.506, 0.322], [6.902, 4.391, 5.735], [1.499, 1.318, 1.562], [3.319, 0.107, 2.991], [5.69, 3.668, 0.402], [8.33, 3.4, 8.033], [11.246, 10.435, 5.661], [3.537, 5.898, 10.582], [5.734, 9.08, 7.414], [10.723, 5.163, 7.595], [2.43, 8.882, 9.755], [10.457, 8.402, 4.215], [4.038, 4.285, 6.357], [6.3, 0.986, 0.642], [7.695, 0.123, 9.646], [5.797, 6.328, 0.65], [9.245, 10.503, 3.034], [1.608, 8.413, 5.034], [8.977, 6.667, 5.566], [0.742, 5.196, 2.733], [3.147, 3.281, 10.768], [2.123, 6.462, 6.774], [10.935, 8.011, 6.8], [6.892, 9.765, 1.971], [5.36, 7.525, 9.558], [5.726, 4.114, 8.333], [10.504, 3.538, 1.278], [8.188, 1.994, 2.446], [8.205, 2.566, 11.098], [8.452, 5.801, 8.093], [4.663, 10.41, 5.324], [2.202, 4.576, 8.636], [2.993, 6.131, 4.299], [11.283, 1.189, 7.242], [8.429, 7.538, 11.284], [4.258, 10.811, 9.788], [5.972, 4.773, 2.8], [9.636, 1.277, 5.052], [3.719, 2.469, 8.354], [1.153, 2.313, 9.322], [0.771, 1.486, 4.658], [2.587, 3.226, 3.699], [3.155, 1.464, 5.615], [10.373, 5.984, 0.72], [7.964, 4.988, 0.959], [5.803, 1.999, 6.899], [10.362, 8.455, 1.423], [9.011, 0.337, 0.58], [2.384, 10.11, 0.883], [4.101, 7.908, 5.738]], "Si": [[8.977, 7.544, 4.245], [4.744, 6.934, 10.925], [2.513, 8.707, 0.119], [0.473, 0.963, 8.767], [8.953, 8.163, 9.858], [9.473, 4.5, 8.448], [0.125, 4.892, 1.305], [9.416, 7.18, 1.271], [4.8, 3.185, 7.29], [0.128, 8.848, 5.549], [7.826, 1.47, 0.984], [9.173, 11.199, 10.267], [6.272, 7.783, 8.207], [2.055, 2.466, 5.049], [2.532, 3.108, 9.252], [2.979, 10.254, 8.981], [7.668, 10.077, 3.369], [2.637, 7.239, 5.455], [2.875, 4.72, 0.2], [10.992, 0.765, 5.718], [6.383, 4.882, 1.228], [1.995, 11.167, 2.077], [4.45, 9.372, 6.467]]}}, "run_times": ["melt and quench on the learned potential PET-MAD-S 1.6 (with VASP's single points, to correct its pressure), 6 runs (101 to 104 atoms): 6,516 to 7,006 s each on 4 vCPUs (AMD EPYC).", "r²SCAN+rVV10 relaxation in VASP, 6 runs (101 to 104 atoms): 423 to 1,657 s each on 16 vCPUs (AMD EPYC).", "r²SCAN response to a field in VASP, 4 runs (101 to 104 atoms): 1,381 to 2,309 s each on 16 vCPUs (AMD EPYC, Intel Xeon).", "r²SCAN+rVV10 force constants in VASP, 4 runs (101 to 104 atoms): 502 to 904 s each on 16 vCPUs (AMD EPYC, Intel Xeon).", "r²SCAN+rVV10 elastic constants in VASP, 5 runs (101 to 104 atoms): 1,142 to 3,051 s each on 16 vCPUs (AMD EPYC, Intel Xeon).", "HSE06 levels in VASP, 4 runs (101 to 104 atoms): 128 to 234 s each on 16 vCPUs (Intel Xeon).", "r²SCAN optical spectrum in VASP, 4 runs (101 to 104 atoms): 752 to 837 s each on 16 vCPUs (AMD EPYC, Intel Xeon).", "r²SCAN+rVV10 elastic constants in VASP, with no result: 2,755 s on 16 vCPUs (AMD EPYC)."]}